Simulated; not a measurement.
{"material": "Au(111) on BeO(11−20) (wurtzite structure)", "family": "metal films on oxides and halides", "design": {"metal": "Au(111)", "substrate": "BeO(11-20)"}, "interface": "Au(111) on BeO(11−20) (wurtzite structure)", "metal_structure": "fcc", "model": "A clean film on a clean face, at 0 K. It is strained to a common cell with at least six of its atoms to a layer, and never to a smaller one or a multiple of that, even where the two lattices match, so it usually meets the face at many different sites. The work of adhesion is the work to part them, or twice the metal's surface energy if that is less. The contact angle follows from it by the Young–Dupré equation.", "method": "r²SCAN+rVV10 with PAW at 450 eV, in the DFT code. The learned potential PET-MAD searched for the face's reconstruction and the film's placing, and DFT relaxed the lowest that it found, with the ceramic's lower half held and the film's outer layers rigid. There is no dipole correction. Each material's crystal and surface energy, and an insulator's band edges, were calculated once beforehand, and aren't among this design's timed runs.", "check_against_measurements": {"summary": "The work of adhesion was compared with published wetting, mostly read at second hand (Harding 1970, Ogino 1973, Li 1992, Gladkikh 2015, and others). Nearly all is of liquid drops, whose works were divided by 0.78, the median ratio of the liquids' measured tensions to the calculated surface energies. On 46 pairs, changes were 0.73 J/m² off, against 0.84 for predicting none, but changes of substrate alone were no better than predicting none, and Fe, Co and Ni on silica came out about 1 J/m² too low. So the least change is supported only for a change of metal. A single contact angle, fitted to all pairs, does better, at 0.60. Pairs that reacted in the laboratory were left out, though some are allowed here, such as Ti on MgO. The angle was not scored, and the height and the barrier are unchecked. Three pairs that were found later, on Y₂O₃ and BaTiO₃, were missed by 0.4 to 0.6 J/m², and leave those figures nearly as they are. Only 16 of the listed crystals were compared, so the rest are unchecked, as are films of Sb, Bi and compounds.", "properties": {"work of adhesion": {"bar": "missed, with an error in a change of 0.73 J/m² where at most 0.45 was allowed, and 73% of signs right where 80% were needed", "least_change_taken_as_resolved": "0.8 J/m²"}}, "failed": {"a work of adhesion's change between two substrates": "an error in a change of 0.68 J/m², against a bar of 0.45 and 0.60 for predicting no change"}}, "known_limit": "The work to part is the strained film's, while the metal's surface energy is the unstrained one. The contact angle, the cap on the work of adhesion and any interface energy therefore mix the two, and may be biased where the strain changes the film's area by over 5%, as it does in this cell. The size of that bias wasn't calculated.", "work_of_adhesion_J_per_m2": 0.49, "work_to_part_J_per_m2": 0.49, "work_to_part_before_sides_relax_J_per_m2": 0.49, "work_to_part_by_PET_MAD_J_per_m2": 0.07, "contact_angle_degrees": 127, "metal_surface_energy_J_per_m2": 1.22, "ceramic_surface_energy_mean_of_both_faces_J_per_m2": 1.84, "first_layer_above_highest_ceramic_atom_angstrom": 2.95, "first_layer_to_nearest_ceramic_atom": {"Au–Be": {"least_angstrom": 3.14, "mean_angstrom": 3.39}, "Au–O": {"least_angstrom": 2.95, "mean_angstrom": 3.25}}, "in_the_top_angstrom_of_a_cell_of_the_bare_face": "2 O and 2 Be", "area_angstrom2": 101.5, "film_principal_strains": [-0.0159, -0.0554], "angle_as_laid_between_film_shortest_in_plane_bond_and_face_shortest_repeat_degrees": 19.6, "k_mesh": [3, 3, 1], "electron_barrier_with_HSE06_edges_eV": 6.03, "ceramic_HSE06_gap_on_its_mesh_eV": 9.63, "barrier_range_over_the_middle_atoms_eV": 0.23, "barrier_definition": "The bulk's HSE06 conduction edge, lined up on the electrostatic potential at the slab's middle atoms, less the slab's r²SCAN+rVV10 Fermi level. The range is the span of those atoms' line-ups. That span is between single sites of a thin, relaxed slab, and isn't the mean's error. In 173 test designs the innermost atoms alone moved the mean by at most about 0.25 eV.", "bulk_HSE06_and_r2SCAN_edges_seconds_on_16_CPUs": 11, "structure_relaxed_by_PET_MAD": {"cell_angstrom": [[-4.653, -8.725, 0.0], [9.307, -4.362, 0.0], [0.0, 0.0, 29.72]], "elements": ["Be", "Be", "Be", "Be", "Be", "O", "O", "O", "O", "O", "Be", "Be", "Be", "Be", "Be", "O", "O", "O", "O", "O", "Be", "Be", "Be", "Be", "Be", "Be", "Be", "Be", "Be", "Be", "O", "O", "O", "O", "O", "O", "O", "O", "O", "O", "Be", "Be", "Be", "Be", "Be", "O", "O", "O", "O", "O", "Be", "Be", "Be", "Be", "Be", "O", "O", "O", "O", "O", "Be", "Be", "Be", "Be", "Be", "Be", "Be", "Be", "Be", "Be", "O", "O", "O", "O", "O", "O", "O", "O", "O", "O", "Be", "Be", "Be", "Be", "Be", "Be", "Be", "Be", "Be", "Be", "O", "O", "O", "O", "O", "O", "O", "O", "O", "O", "Be", "Be", "Be", "Be", "Be", "O", "O", "O", "O", "O", "Be", "Be", "Be", "Be", "Be", "O", "O", "O", "O", "O", "Be", "Be", "Be", "Be", "Be", "Be", "Be", "Be", "Be", "Be", "O", "O", "O", "O", "O", "O", "O", "O", "O", "O", "Au", "Au", "Au", "Au", "Au", "Au", "Au", "Au", "Au", "Au", "Au", "Au", "Au", "Au", "Au", "Au", "Au", "Au", "Au", "Au", "Au", "Au", "Au", "Au", "Au", "Au", "Au", "Au", "Au", "Au", "Au", "Au", "Au", "Au", "Au", "Au", "Au", "Au", "Au", "Au", "Au", "Au", "Au", "Au", "Au", "Au", "Au", "Au", "Au", "Au", "Au", "Au", "Au", "Au", "Au", "Au", "Au", "Au", "Au", "Au"], "positions_angstrom": [[2.936, -6.655, 5.68], [-1.718, -6.655, 5.68], [2.936, -2.292, 5.68], [7.589, -6.655, 5.68], [2.936, -11.017, 5.68], [3.082, -8.158, 5.5], [-1.571, -8.158, 5.5], [3.082, -3.795, 5.5], [-1.571, -3.795, 5.5], [7.736, -3.795, 5.5], [1.72, -4.474, 5.682], [6.373, -8.836, 5.682], [-2.934, -8.836, 5.682], [6.373, -4.474, 5.682], [1.72, -8.836, 5.682], [1.572, -5.976, 5.502], [-3.082, -5.976, 5.502], [1.572, -1.614, 5.502], [6.225, -5.976, 5.502], [1.572, -10.339, 5.502], [3.894, -4.362, 6.768], [-0.76, -4.362, 6.768], [-0.76, -8.725, 6.768], [8.547, -4.362, 6.768], [3.894, -8.725, 6.768], [0.76, -6.544, 6.768], [5.414, -10.906, 6.768], [0.76, -2.181, 6.768], [5.414, -6.544, 6.768], [0.76, -10.906, 6.768], [3.874, -6.011, 6.8], [-0.779, -6.011, 6.8], [-0.779, -10.373, 6.8], [-0.779, -1.648, 6.8], [3.874, -10.373, 6.8], [0.78, -8.192, 6.801], [-3.874, -8.192, 6.801], [0.78, -3.83, 6.801], [5.433, -8.192, 6.801], [5.433, -3.83, 6.801], [3.099, -6.552, 8.177], [-1.554, -6.552, 8.177], [3.099, -2.189, 8.177], [7.752, -6.552, 8.177], [3.099, -10.914, 8.177], [3.109, -8.197, 8.163], [-1.545, -8.197, 8.163], [3.109, -3.835, 8.163], [-1.545, -3.835, 8.163], [7.762, -3.835, 8.163], [1.555, -4.371, 8.178], [6.209, -8.733, 8.178], [-3.098, -8.733, 8.178], [6.209, -4.371, 8.178], [1.555, -8.733, 8.178], [1.545, -6.016, 8.164], [-3.108, -6.016, 8.164], [1.545, -1.654, 8.164], [6.199, -6.016, 8.164], [1.545, -10.379, 8.164], [3.878, -4.368, 9.509], [-0.776, -4.368, 9.509], [-0.776, -8.73, 9.509], [8.531, -4.368, 9.509], [3.878, -8.73, 9.509], [0.776, -6.549, 9.509], [5.429, -10.911, 9.509], [0.776, -2.186, 9.509], [5.429, -6.549, 9.509], [0.776, -10.911, 9.509], [3.878, -6.015, 9.509], [-0.776, -6.015, 9.509], [-0.776, -10.378, 9.509], [-0.776, -1.653, 9.509], [3.878, -10.378, 9.509], [0.776, -8.196, 9.509], [-3.878, -8.196, 9.509], [0.776, -3.834, 9.509], [5.429, -8.196, 9.509], [5.429, -3.834, 9.509], [1.555, -4.373, 10.836], [6.209, -8.735, 10.837], [-3.098, -8.735, 10.837], [6.21, -4.373, 10.837], [1.556, -8.735, 10.836], [3.098, -6.554, 10.835], [-1.556, -6.554, 10.836], [3.098, -2.191, 10.836], [7.751, -6.554, 10.836], [3.098, -10.916, 10.837], [1.546, -6.018, 10.859], [-3.108, -6.018, 10.861], [1.545, -1.655, 10.861], [6.199, -6.018, 10.859], [1.546, -10.38, 10.86], [3.108, -8.199, 10.859], [-1.546, -8.199, 10.86], [3.108, -3.836, 10.859], [-1.546, -3.837, 10.861], [7.762, -3.836, 10.86], [0.759, -6.55, 12.244], [5.412, -10.912, 12.247], [0.758, -2.187, 12.246], [5.412, -6.55, 12.245], [0.759, -10.911, 12.246], [0.778, -8.195, 12.219], [-3.875, -8.196, 12.222], [0.778, -3.832, 12.22], [5.432, -8.196, 12.22], [5.433, -3.832, 12.22], [3.896, -4.368, 12.245], [-0.759, -4.369, 12.247], [-0.759, -8.731, 12.245], [8.548, -4.368, 12.248], [3.895, -8.732, 12.246], [3.876, -6.014, 12.218], [-0.778, -6.014, 12.22], [-0.779, -10.376, 12.22], [-0.779, -1.652, 12.221], [3.875, -10.377, 12.222], [1.718, -4.478, 13.332], [6.37, -8.84, 13.337], [-2.938, -8.841, 13.335], [6.37, -4.478, 13.335], [1.717, -8.841, 13.332], [2.938, -6.658, 13.331], [-1.714, -6.66, 13.335], [2.938, -2.296, 13.335], [7.59, -6.659, 13.336], [2.938, -11.021, 13.338], [1.572, -5.982, 13.517], [-3.08, -5.982, 13.522], [1.569, -1.622, 13.523], [6.224, -5.982, 13.519], [1.57, -10.345, 13.521], [3.081, -8.163, 13.518], [-1.572, -8.165, 13.521], [3.082, -3.801, 13.518], [-1.572, -3.802, 13.523], [7.737, -3.802, 13.523], [7.191, -13.255, 16.703], [8.122, -15.876, 16.7], [10.912, -16.456, 16.72], [4.4, -12.671, 16.693], [6.255, -17.906, 16.699], [9.052, -18.493, 16.711], [11.849, -19.07, 16.718], [5.33, -15.286, 16.683], [4.394, -19.942, 16.713], [7.191, -20.528, 16.722], [9.986, -21.107, 16.715], [3.47, -17.323, 16.692], [9.98, -13.836, 16.714], [8.122, -23.146, 16.715], [1.603, -19.359, 16.699], [5.955, -12.191, 19.292], [6.884, -14.809, 19.294], [9.676, -15.392, 19.3], [12.469, -15.974, 19.302], [5.024, -16.844, 19.289], [7.814, -17.426, 19.296], [10.608, -18.01, 19.303], [4.095, -14.227, 19.294], [3.162, -18.879, 19.292], [5.954, -19.463, 19.3], [8.746, -20.045, 19.302], [2.233, -16.263, 19.3], [4.091, -21.499, 19.301], [6.885, -22.081, 19.302], [9.678, -22.663, 19.301], [4.724, -11.109, 21.852], [5.654, -13.727, 21.852], [8.446, -14.308, 21.852], [11.238, -14.89, 21.852], [3.793, -15.763, 21.852], [6.585, -16.344, 21.852], [9.377, -16.926, 21.852], [12.169, -17.508, 21.852], [1.932, -17.798, 21.852], [4.724, -18.38, 21.852], [7.516, -18.962, 21.852], [10.308, -19.543, 21.852], [2.862, -20.416, 21.852], [5.654, -20.998, 21.852], [8.446, -21.579, 21.852], [7.206, -13.242, 24.22], [8.136, -15.86, 24.22], [10.928, -16.441, 24.22], [4.413, -12.66, 24.22], [6.275, -17.895, 24.22], [9.067, -18.477, 24.22], [11.859, -19.059, 24.22], [5.344, -15.278, 24.22], [4.413, -19.931, 24.22], [7.206, -20.513, 24.22], [9.998, -21.094, 24.22], [3.483, -17.314, 24.22], [9.998, -13.824, 24.22], [8.136, -23.13, 24.22], [1.621, -19.35, 24.22]]}, "structure_relaxed_by_DFT": {"cell_angstrom": [[-4.653, -8.725, 0.0], [9.307, -4.362, 0.0], [0.0, 0.0, 29.72]], "elements": ["Be", "Be", "Be", "Be", "Be", "O", "O", "O", "O", "O", "Be", "Be", "Be", "Be", "Be", "O", "O", "O", "O", "O", "Be", "Be", "Be", "Be", "Be", "Be", "Be", "Be", "Be", "Be", "O", "O", "O", "O", "O", "O", "O", "O", "O", "O", "Be", "Be", "Be", "Be", "Be", "O", "O", "O", "O", "O", "Be", "Be", "Be", "Be", "Be", "O", "O", "O", "O", "O", "Be", "Be", "Be", "Be", "Be", "Be", "Be", "Be", "Be", "Be", "O", "O", "O", "O", "O", "O", "O", "O", "O", "O", "Be", "Be", "Be", "Be", "Be", "Be", "Be", "Be", "Be", "Be", "O", "O", "O", "O", "O", "O", "O", "O", "O", "O", "Be", "Be", "Be", "Be", "Be", "O", "O", "O", "O", "O", "Be", "Be", "Be", "Be", "Be", "O", "O", "O", "O", "O", "Be", "Be", "Be", "Be", "Be", "Be", "Be", "Be", "Be", "Be", "O", "O", "O", "O", "O", "O", "O", "O", "O", "O", "Au", "Au", "Au", "Au", "Au", "Au", "Au", "Au", "Au", "Au", "Au", "Au", "Au", "Au", "Au", "Au", "Au", "Au", "Au", "Au", "Au", "Au", "Au", "Au", "Au", "Au", "Au", "Au", "Au", "Au", "Au", "Au", "Au", "Au", "Au", "Au", "Au", "Au", "Au", "Au", "Au", "Au", "Au", "Au", "Au", "Au", "Au", "Au", "Au", "Au", "Au", "Au", "Au", "Au", "Au", "Au", "Au", "Au", "Au", "Au"], "positions_angstrom": [[2.936, -6.655, 5.68], [-1.718, -6.655, 5.68], [2.936, -2.292, 5.68], [7.589, -6.655, 5.68], [2.936, -11.017, 5.68], [3.082, -8.158, 5.5], [-1.571, -8.158, 5.5], [3.082, -3.795, 5.5], [-1.571, -3.795, 5.5], [7.736, -3.795, 5.5], [1.72, -4.474, 5.682], [6.373, -8.836, 5.682], [-2.934, -8.836, 5.682], [6.373, -4.474, 5.682], [1.72, -8.836, 5.682], [1.572, -5.976, 5.502], [-3.082, -5.976, 5.502], [1.572, -1.614, 5.502], [6.225, -5.976, 5.502], [1.572, -10.339, 5.502], [3.894, -4.362, 6.768], [-0.76, -4.362, 6.768], [-0.76, -8.725, 6.768], [8.547, -4.362, 6.768], [3.894, -8.725, 6.768], [0.76, -6.544, 6.768], [5.414, -10.906, 6.768], [0.76, -2.181, 6.768], [5.414, -6.544, 6.768], [0.76, -10.906, 6.768], [3.874, -6.011, 6.8], [-0.779, -6.011, 6.8], [-0.779, -10.373, 6.8], [-0.779, -1.648, 6.8], [3.874, -10.373, 6.8], [0.78, -8.192, 6.801], [-3.874, -8.192, 6.801], [0.78, -3.83, 6.801], [5.433, -8.192, 6.801], [5.433, -3.83, 6.801], [3.099, -6.552, 8.177], [-1.554, -6.552, 8.177], [3.099, -2.189, 8.177], [7.752, -6.552, 8.177], [3.099, -10.914, 8.177], [3.109, -8.197, 8.163], [-1.545, -8.197, 8.163], [3.109, -3.835, 8.163], [-1.545, -3.835, 8.163], [7.762, -3.835, 8.163], [1.555, -4.371, 8.178], [6.209, -8.733, 8.178], [-3.098, -8.733, 8.178], [6.209, -4.371, 8.178], [1.555, -8.733, 8.178], [1.545, -6.016, 8.164], [-3.108, -6.016, 8.164], [1.545, -1.654, 8.164], [6.199, -6.016, 8.164], [1.545, -10.379, 8.164], [3.878, -4.368, 9.509], [-0.776, -4.368, 9.509], [-0.776, -8.73, 9.509], [8.531, -4.368, 9.509], [3.878, -8.73, 9.509], [0.776, -6.549, 9.509], [5.429, -10.911, 9.509], [0.776, -2.186, 9.509], [5.429, -6.549, 9.509], [0.776, -10.911, 9.509], [3.878, -6.015, 9.509], [-0.776, -6.015, 9.509], [-0.776, -10.378, 9.509], [-0.776, -1.653, 9.509], [3.878, -10.378, 9.509], [0.776, -8.196, 9.509], [-3.878, -8.196, 9.509], [0.776, -3.834, 9.509], [5.429, -8.196, 9.509], [5.429, -3.834, 9.509], [1.554, -4.37, 10.844], [6.207, -8.732, 10.845], [-3.1, -8.732, 10.844], [6.207, -4.369, 10.844], [1.553, -8.732, 10.844], [3.1, -6.55, 10.844], [-1.554, -6.551, 10.844], [3.1, -2.188, 10.844], [7.753, -6.55, 10.844], [3.1, -10.912, 10.845], [1.545, -6.018, 10.854], [-3.108, -6.018, 10.857], [1.545, -1.656, 10.855], [6.199, -6.018, 10.855], [1.545, -10.38, 10.855], [3.108, -8.199, 10.855], [-1.546, -8.199, 10.855], [3.108, -3.837, 10.854], [-1.546, -3.837, 10.856], [7.762, -3.837, 10.855], [0.762, -6.546, 12.251], [5.415, -10.909, 12.253], [0.761, -2.185, 12.25], [5.416, -6.545, 12.251], [0.762, -10.908, 12.252], [0.775, -8.195, 12.222], [-3.877, -8.195, 12.223], [0.776, -3.833, 12.222], [5.432, -8.196, 12.225], [5.431, -3.833, 12.223], [3.892, -4.364, 12.251], [-0.762, -4.366, 12.252], [-0.763, -8.729, 12.251], [8.543, -4.364, 12.251], [3.891, -8.727, 12.252], [3.877, -6.014, 12.222], [-0.778, -6.015, 12.224], [-0.778, -10.377, 12.223], [-0.778, -1.652, 12.223], [3.877, -10.376, 12.225], [1.702, -4.468, 13.363], [6.352, -8.828, 13.369], [-2.956, -8.832, 13.363], [6.355, -4.466, 13.367], [1.7, -8.83, 13.364], [2.953, -6.648, 13.363], [-1.699, -6.651, 13.365], [2.952, -2.287, 13.366], [7.606, -6.648, 13.366], [2.953, -11.01, 13.369], [1.577, -5.979, 13.508], [-3.075, -5.979, 13.516], [1.574, -1.619, 13.512], [6.232, -5.978, 13.51], [1.576, -10.341, 13.51], [3.075, -8.159, 13.509], [-1.58, -8.162, 13.511], [3.077, -3.798, 13.508], [-1.576, -3.799, 13.516], [7.732, -3.797, 13.511], [7.226, -13.204, 16.483], [8.161, -15.82, 16.471], [10.94, -16.406, 16.483], [4.433, -12.627, 16.431], [6.291, -17.852, 16.489], [9.084, -18.442, 16.451], [11.881, -19.023, 16.49], [5.361, -15.241, 16.427], [4.434, -19.892, 16.45], [7.227, -20.476, 16.494], [10.014, -21.058, 16.462], [3.504, -17.28, 16.438], [10.016, -13.783, 16.456], [8.157, -23.099, 16.469], [1.635, -19.313, 16.455], [5.98, -12.16, 19.01], [6.909, -14.78, 19.014], [9.702, -15.36, 19.024], [12.497, -15.943, 19.017], [5.048, -16.813, 19.01], [7.841, -17.397, 19.021], [10.634, -17.978, 19.024], [4.122, -14.196, 19.01], [3.188, -18.85, 19.002], [5.978, -19.433, 19.028], [8.773, -20.013, 19.022], [2.259, -16.234, 19.016], [4.119, -21.468, 19.02], [6.911, -22.051, 19.021], [9.705, -22.631, 19.02], [4.692, -11.149, 21.491], [5.623, -13.767, 21.491], [8.415, -14.348, 21.491], [11.207, -14.93, 21.491], [3.762, -15.802, 21.491], [6.554, -16.384, 21.491], [9.346, -16.966, 21.491], [12.138, -17.547, 21.491], [1.9, -17.838, 21.491], [4.692, -18.42, 21.491], [7.484, -19.002, 21.491], [10.276, -19.583, 21.491], [2.831, -20.456, 21.491], [5.623, -21.037, 21.491], [8.415, -21.619, 21.491], [7.174, -13.282, 23.858], [8.105, -15.899, 23.858], [10.897, -16.481, 23.858], [4.382, -12.7, 23.858], [6.243, -17.935, 23.858], [9.036, -18.517, 23.858], [11.828, -19.098, 23.858], [5.313, -15.318, 23.858], [4.382, -19.971, 23.858], [7.174, -20.553, 23.858], [9.966, -21.134, 23.858], [3.451, -17.354, 23.858], [9.966, -13.864, 23.858], [8.105, -23.17, 23.858], [1.59, -19.389, 23.858]]}, "run_times": ["search of a film's placings with PET-MAD (200 atoms): 57 s on 16 vCPUs (Intel Xeon).", "r²SCAN+rVV10 relaxation of a slab, 5 runs (60 to 200 atoms): 54 to 586 s each on 16 vCPUs (AMD EPYC, Intel Xeon).", "r²SCAN+rVV10 levels of a slab (200 atoms): 138 s on 16 vCPUs (AMD EPYC)."]}